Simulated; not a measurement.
{"formula": "FeWO4", "space_group": "P2/c", "property": "a calculation that gave no result", "of": "a U for most anions' p and metals' d shells, and the gap", "method": {"name": "ACBN0, starting from the crystal as relaxed in r²SCAN+U (U = 2.5 eV on Fe and 3 eV on W)", "program": "Octopus 16.4", "in_general": "ACBN0 gives most anions' p shells and most metals' filled or filling d shells a U, from their Hartree–Fock energy, self-consistently in PBEsol without spin–orbit coupling. Its orbitals aren't orthogonalised, which can change gaps by 1 eV. A magnet starts from its ground state's order, and its orbitals' states aren't searched. On 67 crystals, four magnetic, our tests missed measured gaps by 0.5 eV on average, and by up to 2.4. Our own scripts read the gaps from them."}, "notes": ["Its times may leave out other runs that it had begun."], "structure": {"cell": {"a": 4.763, "b": 5.686, "c": 4.995, "beta": 90.16}, "sites": [["Fe", "2e", 0, 0.1719, 0.25], ["W", "2f", 0.5, 0.68, 0.25], ["O", "4g", 0.2456, 0.1247, 0.6069], ["O", "4g", 0.2888, 0.3911, 0.0652]], "relaxed_in": "r²SCAN+U (U = 2.5 eV on Fe and 3 eV on W)", "starting_structure": "a measured one from the Crystallography Open Database"}, "notes_on_the_results": {"notes": ["The calculation was stopped at our limit on time or memory, which doesn't show that ACBN0 fails here."]}, "run_times": {"this_calculation": ["Octopus, PBEsol ACBN0 self-consistent DFT+U ground state, unfinished (24 atoms, 32 k-points, 30×34×56 real-space grid, spin-polarised): 5.9 h on 32 vCPUs (Intel Xeon)."]}}